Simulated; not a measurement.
{"subject": "Diffusion of one Ni adatom on Re(0001)", "series": ["Adatoms on Re(0001), in which the adatom changes", "Ni adatoms on metals' close-packed faces, in which the substrate's metal changes"], "substrate": "The cell has Re₆₄ and one adatom, in 11.01 × 11.01 Å at 60°, and is 22.2 Å high. It was cut from the hcp crystal (a = 2.752 Å in r²SCAN+rVV10, and r²SCAN+rVV10's c/a of 1.618), with close-packed rows along x, and its lowest 32 atoms are held. The clean slab was relaxed in each semilocal method, also from one random shake, which found nothing lower by over 0.02 eV. No other reconstruction was tried, whatever the real face does.", "method": {"r²SCAN+rVV10": "Plane-wave PAW in the DFT code, with a cutoff of 510 eV (the middle of a smooth one), 3 × 3 k-points centred on Γ, Gaussian smearing of 0.15 eV extrapolated to zero, and a dipole correction. Spin is collinear, with a free moment. Each site and saddle is converged to 0.03 eV/Å on DFT's own forces, and each saddle's DFT curvature along its path is negative or nearly zero, unless a doubt says otherwise. Forces had an SCF tolerance of 1e-6 eV an atom, which is looser than the default. Each energy had the default, and the program's search for lower electronic states.", "PBEsol": "Converged in the same way at its own lattice constant (-0.0%), with a cutoff of 420 eV. Its points began at r²SCAN+rVV10's, and it had no search of its own for other sites or paths.", "RPBE": "Converged in the same way at its own lattice constant (+1.2%), with a cutoff of 420 eV. Its points began at r²SCAN+rVV10's, and it had no search of its own for other sites or paths.", "search": "The learned potential PET-OMat-S v1.0.0, corrected to this case's 12 r²SCAN+rVV10 points, proposed the structures. From 6 unlike places it found 2 sites and traced 2 paths between sites, and 1 exchange with one surface atom, of which DFT followed the lowest if it came within about 0.6 eV of the hops. Every energy here is DFT's, but which sites a saddle joins, and the stability of each point in other directions, rest on that corrected potential. An exchange that DFT didn't follow can still end far below the adatom's lowest site.", "left_out": "The energies have no zero-point or thermal part, and no spin–orbit coupling. The cell is neutral, and the surface has no defects but those named."}, "known_errors": ["Against 87 measured barriers on flat faces, mostly of metals, r²SCAN+rVV10's median error is 26% (0.08 eV), more often too high than too low, which misses our mark of 20%. Between cases that share an adatom or a substrate and differ by over 0.1 eV, it has the right order in 169 of 186 pairs, with a mean error of 47% of the mean difference. The measurements have errors too, and those of different laboratories sometimes differ severalfold. On the 67 that all three have, the median errors are 25% in r²SCAN+rVV10, 26% in PBEsol and 19% in RPBE.", "Against 26 measured adsorption energies of metal atoms, nearly all on metals, r²SCAN+rVV10's median error is 26% (0.53 eV; always guessing the measured median gives 15%), and it binds too strongly in 21. That misses our mark of 10%.", "A harder search from other starts, begun on another potential, was made for 24 random cases of this sort. It changed none of 31 barriers by over 0.03 eV, and 2 more had a value in only one of the searches. Rearranged structures are only met by chance, and it met one over 0.1 eV below the usual search's lowest in 1 of those cases. In one its lowest site was 1.6 eV (20%) higher.", "In 15 random cases on flat metals, two more layers with a finer k-mesh and more vacuum changed barriers by a mean of 0.01 eV (2% of their mean size) and at most 0.03 eV, and adsorption energies by a mean of 0.04 eV (1% or less of their mean size) and at most 0.14 eV. In 1 case the larger cell gave no barrier. In one more the two cells' lowest sites were unlike structures, 2.8 eV apart.", "In 11 random cases on flat metals, a wider cell changed barriers by a mean of 0.01 eV (3% of their mean size) and at most 0.07 eV, and adsorption energies by a mean of 0.04 eV (1% of their mean size) and at most 0.11 eV. In one more the two cells' lowest sites were unlike structures, 1.1 eV apart."], "meanings": "An adsorption energy is from the clean slab and the free atom, and is negative where the atom binds. A barrier for hopping is the highest saddle on the lowest route that was found from the adatom's lowest site to a copy of it, less that site's energy. A structure counts as rearranged, and not as a site, if an atom of the slab has left its place, or if the adatom lies over 2 Å below where it would touch the slab from above (by covalent radii).", "energies_eV": {"barrier for hopping, in the easiest direction": {"r²SCAN+rVV10": 0.334, "PBEsol": 0.44, "RPBE": 0.391}, "adsorption energy": {"r²SCAN+rVV10": -4.253, "PBEsol": -4.957, "RPBE": -3.841}}, "agreement_between_methods": ["The barrier for hopping spans 0.106 eV among these 3 methods, or 27% of their mean size.", "The adsorption energy spans 1.116 eV among these 3 methods, or 26% of their mean size.", "They agree on the sign of each energy that more than one of them gives."], "rates_per_second": {"about": "At 25, 100, 250 and 400 °C, for crossing one copy of that saddle from the site that its barrier counts from, by transition-state theory with no tunnelling or recrossing. Every method takes r²SCAN+rVV10's prefactors, which treat the adatom alone, on a held slab, as a quantum harmonic oscillator. The prefactors haven't been checked against measurements, and an error of 0.1 eV in a barrier changes a rate 49-fold at 25 °C and 5.6-fold at 400 °C.", "hopping, in the easiest direction": {"prefactor": "4.4e12, 4.3e12, 4.3e12, 4.3e12 (from vibrations of 4.0, 4.0 and 7.3 THz at the site, and 4.3 and 6.4 THz across the saddle)", "r²SCAN+rVV10": "9.9e6, 1.3e8, 2.6e9, 1.4e10", "PBEsol": "1.6e5, 4.9e6, 2.5e8, 2.2e9", "RPBE": "1.1e6, 2.3e7, 7.3e8, 5.1e9", "fastest_over_slowest": "62, 27, 10, 6.2"}}, "routes_in_r²SCAN+rVV10": {"barrier for hopping, in the easiest direction": "Routes of this height span the whole plane. On the corrected potential one of them has 2 moves, of 1.6 and 1.6 Å, and advances by (1.4, -2.4) Å."}, "sites_and_saddles_in_r²SCAN+rVV10": {"lowest site": {"place": "an hcp hollow (above an atom of the second layer)", "nearest_neighbours_A": "3 Re at 2.40", "height_over_the_clean_slab's_outermost_atom_A": 1.8, "most_displaced_atom_of_the_slab": "Re, by 0.08 Å", "adatom's_Bader_charge_e": -0.15, "adatom's_Hirshfeld_moment_muB": 0.0, "change_in_the_work_function_eV": -0.27, "atoms_around_the_adatom_A": "Ni 0.00 0.00 0.00; Re 0.00 1.65 -1.75; Re 1.43 -0.82 -1.75; Re -1.43 -0.82 -1.75; Re 2.75 1.59 -1.80; Re -2.75 1.59 -1.80; Re 0.00 -3.18 -1.80; Re 0.00 0.00 -3.83"}, "saddle of the hop": {"energy_over_the_lowest_site_eV": 0.334, "place": "0.2 Å from a bridge", "nearest_neighbours_A": "1 Re at 2.38, 1 Re at 2.39, 1 Re at 2.82", "height_over_the_clean_slab's_outermost_atom_A": 1.88, "most_displaced_atom_of_the_slab": "Re, by 0.10 Å", "adatom's_Bader_charge_e": -0.05, "adatom's_Hirshfeld_moment_muB": 0.92, "cell's_moment_muB": 1.25, "change_in_the_work_function_eV": -0.32, "adatom's_rough_share_of_the_motion_along_the_path": 0.97, "atoms_around_the_adatom_A": "Ni 0.00 0.00 0.00; Re -0.55 -1.38 -1.87; Re 0.92 1.16 -1.87; Re -1.87 1.08 -1.81; Re 2.23 -1.29 -1.85; Re -3.26 -1.30 -1.89; Re -0.51 3.47 -1.89; Re 0.87 -0.50 -3.94"}, "other site 1": {"energy_over_the_lowest_site_eV": 0.285, "place": "an fcc hollow (above no atom of the second layer)", "nearest_neighbours_A": "3 Re at 2.44", "height_over_the_clean_slab's_outermost_atom_A": 1.85, "most_displaced_atom_of_the_slab": "Re, by 0.08 Å", "adatom's_Bader_charge_e": -0.1, "adatom's_Hirshfeld_moment_muB": 0.78, "cell's_moment_muB": 1.23, "change_in_the_work_function_eV": -0.26, "atoms_around_the_adatom_A": "Ni 0.00 0.00 0.00; Re 1.43 0.83 -1.80; Re 0.00 -1.65 -1.80; Re -1.43 0.83 -1.80; Re 2.75 -1.59 -1.85; Re 0.00 3.17 -1.85; Re -2.75 -1.59 -1.85"}}, "clean_surface": {"work_function_eV": {"r²SCAN+rVV10": 5.11, "PBEsol": 5.07, "RPBE": 4.8}, "top_layer's_d_band_centre_from_the_Fermi_level_eV": {"r²SCAN+rVV10": {"Re": -0.39}}}, "free_atom": {"moment_muB": {"r²SCAN+rVV10": 2.0, "PBEsol": 2.0, "RPBE": 2.0}}, "run_times": ["r²SCAN+rVV10 relaxation of a bulk metal in the DFT code (2 atoms): 15 s on 8 vCPUs (AMD EPYC).", "r²SCAN+rVV10 relaxation of a clean slab (64 atoms): 492 s on 16 vCPUs (AMD EPYC).", "search for sites and paths on the learned potential PET-OMat-S v1.0.0 (65 atoms): 123 s on 8 vCPUs (AMD EPYC).", "r²SCAN+rVV10 single points that steer the search in the DFT code, 3 runs (65 atoms): 18 to 32 s each on one H100.", "search for sites and paths on the learned potential PET-OMat-S v1.0.0, corrected to the DFT points so far, 2 runs (65 atoms): 98 to 148 s each on 8 vCPUs (AMD EPYC).", "r²SCAN+rVV10 points that settle a minimum, and its search for lower states, in the DFT code, 2 runs (65 atoms): 39 to 45 s each on one H100.", "r²SCAN+rVV10 points that settle a saddle, and its search for lower states, in the DFT code (65 atoms): 49 s on one H100.", "r²SCAN+rVV10 single point of a clean slab, with the search for lower states, in the DFT code (64 atoms): 801 s on 16 vCPUs (Intel Xeon 6975P-C).", "r²SCAN+rVV10 states of a free atom in the DFT code (1 atoms): 150 s on 8 vCPUs (AMD EPYC).", "r²SCAN+rVV10 single points for the adatom's vibrations in the DFT code, 2 runs (65 atoms): 21 to 45 s each on one H100.", "PBEsol relaxation of a bulk metal in the DFT code (2 atoms): 9 s on 8 vCPUs (AMD EPYC).", "PBEsol relaxation of a clean slab, 2 runs (64 atoms): 19 to 189 s each on 16 vCPUs (AMD EPYC).", "PBEsol single point of a clean slab, with the search for lower states, in the DFT code (64 atoms): 184 s on 16 vCPUs (AMD EPYC).", "PBEsol states of a free atom in the DFT code (1 atoms): 58 s on 8 vCPUs (AMD EPYC).", "PBEsol points that settle a minimum, and its search for lower states, in the DFT code (65 atoms): 26 s on one H100.", "PBEsol points that settle a saddle, and its search for lower states, in the DFT code (65 atoms): 55 s on one H100.", "RPBE relaxation of a bulk metal in the DFT code (2 atoms): 8 s on 8 vCPUs (AMD EPYC).", "RPBE relaxation of a clean slab, 2 runs (64 atoms): 14 to 177 s each on 16 vCPUs (AMD EPYC).", "RPBE single point of a clean slab, with the search for lower states, in the DFT code (64 atoms): 188 s on 16 vCPUs (AMD EPYC).", "RPBE states of a free atom in the DFT code (1 atoms): 18 s on 8 vCPUs (AMD EPYC).", "RPBE points that settle a minimum, and its search for lower states, in the DFT code (65 atoms): 37 s on one H100.", "RPBE points that settle a saddle, and its search for lower states, in the DFT code (65 atoms): 39 s on one H100."]}